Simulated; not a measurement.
{"formula": "YTiO3", "space_group": "Pnma", "property": "relaxed structure and ground state", "method": {"name": "LAK", "program": "VASP 6.6.1", "in_general": "The crystal is relaxed with density functional theory in VASP, a plane-wave PAW code, using LAK, a meta-GGA functional, with spin. DFT starts from a learned potential's guess (PET-MAD or PET-OMat) where that lies near the starting structure, and from the starting structure too where the guess goes far. A few collinear magnetic orders are tried wherever a moment survives, and the relaxation keeps the starting symmetry unless such an order lowers it. All this is at 0 K, for perfectly ordered crystals, without zero-point energy, spin–orbit coupling, a Hubbard U or long-range dispersion forces. VASP gives the energies, forces and stresses, and our own optimiser moves the atoms and the cell, with the stress corrected for the finite cutoff."}, "values": {"volume_Å3_per_atom": 11.83, "density_g_per_cm3": 5.19, "formation_energy_eV_per_atom": -3.517, "band_gap_eV": 0.37, "least_direct_gap_eV": 0.48, "magnetic_order": "ferromagnetic", "net_spin_moment_μB_per_formula_unit": 1.0, "largest_atomic_spin_moment_μB": 0.67}, "structure": {"cell": {"a": 5.76, "b": 7.662, "c": 5.361}, "sites": [["Y", "4c", 0.074, 0.25, 0.4774], ["Ti", "4a", 0, 0, 0], ["O", "4c", 0.456, 0.25, 0.623], ["O", "8d", 0.191, 0.5573, 0.6907]], "relaxed_in": "LAK", "starting_structure": "a measured one from the Crystallography Open Database", "before_relaxation": {"space_group": "Pnma", "cell": {"a": 5.689, "b": 7.609, "c": 5.335}, "sites": [["Y", "4c", 0.0734, 0.25, 0.4789], ["Ti", "4a", 0, 0, 0], ["O", "4c", 0.4575, 0.25, 0.6209], ["O", "8d", 0.1906, 0.5582, 0.6903]]}}, "measured": ["Measured at 293 K: a = 5.689 Å, b = 7.609 Å and c = 5.335 Å (Hester et al., Acta Crystallographica B, 1997; COD 2101923). The relaxed volume is 2.5% larger. In the measured cell, the relaxed fractional coordinates put every atom within 0.02 Å of its measured place."], "notes_on_the_results": {"notes": ["Relaxed YTiO₃: space group Pnma, 20 atoms in the primitive cell, 11.83 Å³ per atom, 5.19 g/cm³", "Neighbours: Y has 8 O at 2.25 to 2.70 Å [1 more O at 3.29 Å]. Ti has 6 O (4 at 2.04 and 2 at 2.10 Å) [TiO₆ octahedron, angles 86 to 94°]. O1 has 2 Ti at 2.04 Å (140° apart) and 2 Y at 2.25 and 2.33 Å. O2 has 2 Ti at 2.04 and 2.10 Å and 3 Y (1 at 2.31, 1 at 2.52 and 1 at 2.70 Å). The shortest Y–Ti distance is 3.12 Å, Y–Y 3.77 Å and Ti–Ti 3.83 Å.", "Formation energy: −3.517 eV per atom, from hcp Y (space group P6_3/mmc, ferromagnetic in LAK, unlike the real metal), ω-Ti (space group P6/mmm, ferrimagnetic in LAK, unlike the real metal; LAK puts this form 16 meV per atom lower than hcp Ti) and O₂ molecules.", "Magnetism: ferromagnetic, with a net moment of 1.00 μB per formula unit (μ₀M = 0.197 T). The pairs that O bridges at over 140° are Ti–O–Ti at 3.93 Å (144°). The moments within atomic spheres, whose radii are about 0.4 of each atom's shortest bond and so grow with it, are Ti 0.67 μB.", "This is the lowest state found from 18 collinear starts. On the structure relaxed from parallel spins, rougher runs with fewer k-points give the states these energies in meV per Ti, by the share of Ti–Ti pairs that are opposed: parallel, 0; half at 3.83 Å, none at 3.93 Å and none at 5.36 Å, +4.3; all at 3.83 Å, none at 3.93 Å and none at 5.36 Å, +9.0; none at 3.83 Å, half at 3.93 Å and all at 5.36 Å, +15.4; none at 3.83 Å, all at 3.93 Å and none at 5.36 Å, +33. With the full k-points, and relaxed only where that promised a gain, the best other state of short period lies 8.8 meV per Ti higher. An order that turns over less often, as with two layers up and two down, or unevenly, as with one spin in four, lies closer to parallel spins, at +4.2 meV per Ti with the full k-points, but isn't counted as the best other state. The list leaves out further states, from +16.9 up.", "Band gap (LAK): 0.37 eV, indirect, from a point near k = (0.42, 0.39, 0) to Γ. Both edges belong to the majority spin. The least direct gap within one spin is 0.48 eV, at a point near k = (0, 0.17, 0). Here k is in the reciprocal axes of the conventional cell."]}, "run_times": {"this_calculation": ["VASP, LAK single point, 11 runs (20 atoms, light settings): from 3.6 min (36 k-points) to 9.8 min (48 k-points, spin-polarised) on 4 vCPUs (Intel Xeon), summing to 90 min.", "VASP, LAK single point, 18 runs (spin-polarised): from 4.2 min (20 atoms, 36 k-points, light settings) to 23 min (40 atoms, 50 k-points) on 16 vCPUs, summing to 3.2 h.", "The learned potential PET-OMat, finite-difference Hessian to precondition DFT's relaxation (20 atoms): 9 s on 4 vCPUs (AMD EPYC).", "VASP, LAK relaxation (20 atoms, 54 k-points, spin-polarised, 4 steps): 15 min on 16 vCPUs (Intel Xeon).", "VASP, LAK single point with band energies (20 atoms, 100 k-points, bands at 147 k-points, spin-polarised): 40 min on 16 vCPUs (AMD EPYC).", "Together these used 72 vCPU-hours."]}}